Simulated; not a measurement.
{"formula": "CaGd2O4", "space_group": "Fd-3m", "property": "band gap and magnetic moments under pressure", "method": {"name": "r²SCAN, from cells of slightly less and more volume with the shape and atoms relaxed, at 0 K", "program": "dft", "known_error": "In our tests of r²SCAN on nine mostly stiff crystals without moments, the gap's dE/d ln V was on average 1.0 eV from the measured one and its dE/dP 7 meV per GPa, though a soft crystal's error per GPa can be many times that, and those tests say nothing of a magnet's slopes."}, "notes": ["The remaining notes are on the crystal's structure and ground state.", "The gap in r²SCAN is typically 20 to 30% too narrow, by our tests.", "r²SCAN can choose the wrong magnetic order, or give one to a crystal that really has none."], "caution": "Some of these results are doubtful; see the notes after them.", "structure": {"origin_choice": 2, "cell": {"a": 9.734}, "sites": [["Ca", "8a", 0.125, 0.125, 0.125], ["Gd", "16d", 0.5, 0.5, 0.5], ["O", "32e", 0.262, 0.262, 0.262]], "relaxed_in": "r²SCAN", "starting_structure": "a calculated one from the Materials Project"}, "values": {"gap_slope_with_pressure_meV_per_GPa": null, "gap_slope_with_log_volume_eV": null, "least_direct_gap_slope_with_log_volume_eV": null, "log_moment_slope_with_log_volume": 0.02, "hydrostatic_bulk_modulus_GPa": 114}, "ground_state": {"method": "r²SCAN", "program": "dft", "energy_above_hull_meV_per_atom": 78, "band_gap_eV": 4.26, "magnetic_order": "antiferromagnetic"}, "notes_on_the_results": {"notes": ["With 2% less and more volume (steps of 0.02 in ln V), and the shape and atoms relaxed, in the same magnetic order, the pressure changes by +2.38 and −2.19 GPa, which is a bulk modulus of 114 GPa.", "The r²SCAN gap changes by −28 meV when squeezed and by −62 meV when stretched. Those make no single slope. The squeezed side alone gives a dE/d ln V of 1.42 eV and the stretched side −3.10, and neither counts as a result.", "The least direct gap changes by −29 meV when squeezed and by −62 meV when stretched. Those make no single slope. The squeezed side alone gives a dE/d ln V of 1.44 eV and the stretched side −3.08, and neither counts as a result.", "The integral of the spin density's size, which is 2.01 μB per atom, changes by −0.04% when squeezed and by +0.04% when stretched, so d ln m/d ln V is 0.02."]}, "run_times": {"this_property": ["r²SCAN relaxation in a fixed cell, 5 runs (14 atoms, 6×6×6 k-mesh, spin-polarised): from 12 s (1 step) to 34 s (3 steps) on 16 vCPUs, summing to 2.0 min.", "r²SCAN single point with band energies, 3 runs (14 atoms, 6×6×6 k-mesh, bands at 51 k-points, spin-polarised): 15 to 17 s each on 16 vCPUs (AMD EPYC), summing to 48 s.", "Together these used 45 vCPU-minutes."]}}